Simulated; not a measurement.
{"material": "Pt₂Si on β-Ga₂O₃(001)", "family": "contacts to zinc oxide and gallium oxide", "design": {"semiconductor": "beta-Ga2O3", "face": "(001)", "contact": "Pt2Si"}, "name": "Pt₂Si on β-Ga₂O₃(001)", "semiconductor": "beta-Ga2O3", "semiconductor_face": "(001)", "contact": "Pt2Si", "contact_structure": "ThH₂ type", "contact_space_group": "I4/mmm", "spin": "none, so any magnetic order is left out", "terminating_element": null, "segregated_element": null, "method": "Periodic cells of alternating semiconductor and contact, each with two interfaces and its own orientation of the contact, which takes the strain. The learned potential PET-MAD chose each cell's endings and arrangement. The DFT code then relaxed all but the semiconductor's middle in r²SCAN (PAW, 480 eV). A barrier joins r²SCAN's Fermi level to the bulk's HSE06 band edges through the electrostatic potential in that middle. It and the interface energy are means of the cell's two interfaces. The interface energy is against the bulk semiconductor and the strained contact, whose strain energy is the learned potential's, at the chemical potentials given, which are in the middle of any range that is left free, and against the pure element for any added atoms. That with no reservoir has each cell at the potentials that favour it least, of those that the two crystals allow. A relaxation has settled once its forces are under 0.12 eV/Å and the next step promises under 0.03 eV, or once they are under 0.35 eV/Å and two steps have gained under 0.03 eV.", "check_against_measurements": {"summary": "This method failed its comparison with measurements on such contacts. Against published electron barriers of 28 contacts on ZnO and β-Ga₂O₃, it was 0.57 eV off (root mean square), and 0.28 eV too low on average. The difference between two contacts was 0.75 eV off, which is worse than the 0.25 eV of predicting none, as it makes barriers vary with the metal far more than measured ones do. Compounds and interface energies are unchecked. That comparison came before the search was made to favour stoichiometric faces, and a rerun of most of its cases was still worse than predicting none. The calculated gaps of ZnO and β-Ga₂O₃ are only 2.50 and 4.19 eV, against a measured 3.35 (as quoted in Allen's thesis, University of Canterbury, 2008) and 4.88 (as quoted by Mock et al., Physical Review B 96, 245205, 2017), so hole barriers are probably too low. So these values are this method's, and aren't known to be a real contact's.", "properties": {}}, "notes": ["with one cell, the barrier is that of the arrangement found, and another search could give a different one", "every interface is clean and at 0 K; the search lets the outer 3 to 4 Å of each crystal mix, which for a reactive metal can take up most or all of the contact, as that may be only 11 Å thick", "the search is short and can miss the lowest arrangement, and the barriers have no image lowering or band bending", "the k-mesh is shifted to leave out the zone's centre, so states at a band's very edge aren't sampled; a negative barrier means that the Fermi level lies in the band, and its size is rough", "in choosing the cells, any more or less O than a stoichiometric face has was priced at whichever end of the semiconductor's range of chemical potentials favours it least"], "caution": "Some of these results are doubtful; see the notes after them.", "electron_barrier_eV": 1.16, "hole_barrier_eV": 3.03, "hse06_band_gap_eV": 4.19, "interface_energy_J_per_m2": 1.57, "interface_energy_with_no_reservoir_J_per_m2": 1.94, "values_are": "means over the cells", "cells_without_a_result": 0, "barrier_standard_error_eV": 0.39, "barrier_standard_error_is": "from the difference between a cell's two interfaces", "chemical_potentials_against_the_elements_eV": {"Ga": -2.61, "O": -1.74, "Pt": -0.58, "Si": -1.16}, "cells": [{"contact_face": "(100)", "contact_strains_percent": [3.6, 1.9], "area_angstrom2": 74.5, "formula": "Ga64O96Pt42Si24", "electron_barrier_eV": 1.16, "hole_barrier_eV": 3.03, "interface_energy_J_per_m2": 1.57, "rough_electron_barriers_at_the_semiconductors_upper_and_lower_faces_from_the_field_in_its_middle_eV": [0.77, 1.55], "k_mesh": [4, 2, 1], "largest_force_eV_per_angstrom": 0.106, "relaxation_settled": true, "thickest_mixed_layer_angstrom": 0.0, "contact_atoms": 66, "contact_atoms_over_3.6_angstrom_from_the_semiconductors": 43, "structure_from_the_learned_potential": {"lattice_angstrom": [[-6.077, 0.0, 0.0], [0.0, -12.256, 0.0], [1.409, 5.173, 37.491]], "species": ["Pt", "Pt", "Pt", "Si", "Pt", "Si", "Pt", "Si", "Pt", "Pt", "Pt", "Si", "Pt", "Pt", "Pt", "Pt", "Si", "Si", "Si", "O", "O", "O", "O", "Ga", "Ga", "Ga", "Ga", "O", "O", "O", "O", "Ga", "Ga", "Ga", "Ga", "O", "O", "O", "O", "O", "O", "O", "O", "Ga", "Ga", "Ga", "Ga", "O", "O", "O", "O", "Ga", "Ga", "Ga", "Ga", "O", "O", "O", "O", "O", "O", "O", "O", "Ga", "Ga", "Ga", "Ga", "O", "O", "O", "O", "Ga", "Ga", "Ga", "Ga", "O", "O", "O", "O", "O", "O", "O", "O", "Ga", "Ga", "Ga", "Ga", "O", "O", "O", "O", "Ga", "Ga", "Ga", "Ga", "O", "O", "O", "O", "O", "O", "O", "O", "Ga", "Ga", "Ga", "Ga", "O", "O", "O", "O", "Ga", "Ga", "Ga", "Ga", "O", "O", "O", "O", "O", "O", "O", "O", "Ga", "Ga", "Ga", "Ga", "O", "O", "O", "O", "Ga", "Ga", "Ga", "Ga", "O", "O", "O", "O", "O", "O", "O", "O", "Ga", "Ga", "Ga", "Ga", "O", "O", "O", "O", "Ga", "Ga", "Ga", "Ga", "O", "O", "O", "O", "O", "O", "O", "O", "Ga", "Ga", "Ga", "Ga", "O", "O", "O", "O", "Ga", "Ga", "Ga", "Ga", "O", "O", "O", "O", "Si", "Si", "Si", "Si", "Pt", "Pt", "Pt", "Pt", "Si", "Pt", "Pt", "Pt", "Pt", "Si", "Pt", "Pt", "Pt", "Pt", "Si", "Si", "Si", "Si", "Si", "Pt", "Pt", "Pt", "Pt", "Pt", "Pt", "Si", "Si", "Si", "Pt", "Pt", "Pt", "Pt", "Pt", "Pt", "Si", "Si", "Si", "Pt", "Pt", "Pt", "Pt", "Pt", "Pt"], "cartesian_positions_angstrom": [[-1.555, -2.954, -15.084], [-1.566, -7.064, -15.051], [-4.455, -7.063, -15.063], [-3.002, -5.02, -15.12], [-4.414, -2.919, -15.017], [-3.022, -9.154, -14.649], [-4.505, -11.102, -14.657], [-3.029, -0.768, -14.747], [-1.509, -11.168, -14.352], [-1.438, -5.004, -13.232], [-4.572, -5.024, -13.235], [0.005, -3.036, -13.246], [-1.547, -8.345, -12.608], [-4.498, -8.306, -12.612], [-5.285, -1.31, -12.035], [-2.764, -2.197, -12.764], [-1.342, -12.617, -12.291], [0.009, -6.618, -12.12], [-2.999, -6.544, -12.102], [-1.574, -11.955, -10.795], [-4.638, -12.024, -10.691], [0.017, -6.071, -10.57], [-3.007, -6.057, -10.553], [-3.008, -2.71, -10.34], [-4.573, -8.913, -10.223], [-1.543, -8.903, -10.202], [-6.001, -2.734, -10.156], [-4.5, -3.809, -9.93], [-1.46, -3.764, -9.98], [-3.06, -9.879, -9.767], [-0.023, -9.848, -9.756], [-3.121, -11.786, -9.562], [-6.076, -11.736, -9.487], [-4.542, -5.647, -9.363], [-1.494, -5.617, -9.367], [-0.025, -1.42, -8.826], [-3.033, -1.432, -8.92], [-4.552, -7.567, -8.819], [-1.518, -7.559, -8.814], [-1.528, -11.642, -8.155], [-4.562, -11.645, -8.079], [-6.066, -5.478, -8.08], [-3.021, -5.481, -8.078], [-1.533, -1.273, -7.462], [-4.568, -1.263, -7.429], [-6.075, -7.457, -7.412], [-3.03, -7.449, -7.411], [-4.565, -3.18, -7.144], [-1.524, -3.189, -7.153], [-3.029, -9.332, -7.058], [0.001, -9.338, -7.056], [-1.518, -10.342, -6.803], [-4.55, -10.317, -6.776], [-3.044, -4.137, -6.775], [-0.005, -4.139, -6.767], [-4.554, -7.043, -6.27], [-3.039, -0.943, -6.284], [-1.513, -7.037, -6.265], [-0.016, -0.932, -6.27], [-4.556, -10.797, -5.015], [-3.04, -4.637, -5.027], [-1.52, -10.798, -5.028], [-0.001, -4.642, -5.024], [-4.557, -7.505, -4.484], [-3.038, -1.377, -4.484], [-1.519, -7.505, -4.484], [0.0, -1.377, -4.484], [-4.557, -2.371, -4.196], [-3.038, -8.498, -4.196], [-1.519, -2.371, -4.196], [0.0, -8.498, -4.196], [-4.557, -4.28, -3.866], [-3.038, -10.408, -3.866], [-1.519, -4.28, -3.866], [0.0, -10.408, -3.866], [-4.557, -6.171, -3.178], [-3.038, -0.043, -3.178], [-1.519, -6.171, -3.178], [0.0, -0.043, -3.178], [-4.557, -10.242, -2.462], [-3.038, -4.115, -2.462], [-1.519, -10.242, -2.462], [0.0, -4.115, -2.462], [-4.557, -12.133, -1.775], [-3.038, -6.005, -1.775], [-1.519, -12.133, -1.775], [0.0, -6.005, -1.775], [-4.557, -1.787, -1.445], [-3.038, -7.915, -1.445], [-1.519, -1.787, -1.445], [0.0, -7.915, -1.445], [-4.557, -8.908, -1.156], [-3.038, -2.78, -1.156], [-1.519, -8.908, -1.156], [0.0, -2.78, -1.156], [-4.557, -5.652, -0.616], [-3.038, -11.78, -0.616], [-1.519, -5.652, -0.616], [0.0, -11.78, -0.616], [-4.557, -9.376, 0.616], [-3.038, -3.248, 0.616], [-1.519, -9.376, 0.616], [0.0, -3.248, 0.616], [-4.557, -6.119, 1.156], [-3.038, -12.247, 1.156], [-1.519, -6.119, 1.156], [0.0, -12.247, 1.156], [-4.557, -0.985, 1.445], [-3.038, -7.113, 1.445], [-1.519, -0.985, 1.445], [0.0, -7.113, 1.445], [-4.557, -2.894, 1.775], [-3.038, -9.022, 1.775], [-1.519, -2.894, 1.775], [0.0, -9.022, 1.775], [-4.557, -4.785, 2.462], [-3.038, -10.913, 2.462], [-1.519, -4.785, 2.462], [0.0, -10.913, 2.462], [-4.557, -8.857, 3.178], [-3.038, -2.729, 3.178], [-1.519, -8.857, 3.178], [0.0, -2.729, 3.178], [-4.557, -10.747, 3.866], [-3.038, -4.619, 3.866], [-1.519, -10.747, 3.866], [0.0, -4.619, 3.866], [-4.557, -0.401, 4.196], [-3.038, -6.529, 4.196], [-1.519, -0.401, 4.196], [0.0, -6.529, 4.196], [-4.557, -7.522, 4.484], [-3.038, -1.394, 4.484], [-1.519, -7.522, 4.484], [0.0, -1.394, 4.484], [-4.558, -4.262, 5.041], [-3.036, -10.347, 5.017], [-1.518, -4.264, 5.037], [-0.002, -10.349, 5.018], [-4.558, -7.932, 6.29], [-3.042, -1.867, 6.275], [-1.518, -7.928, 6.292], [0.004, -1.868, 6.273], [-3.032, -10.861, 6.757], [-0.002, -10.863, 6.759], [-1.517, -4.739, 6.788], [-4.556, -4.74, 6.791], [-4.555, -11.832, 7.044], [-1.518, -11.844, 7.062], [-3.037, -5.694, 7.176], [-6.075, -5.691, 7.19], [-0.0, -7.593, 7.441], [-3.036, -7.594, 7.44], [-1.519, -1.481, 7.426], [-4.559, -1.459, 7.429], [-3.033, -9.516, 8.064], [-0.004, -9.514, 8.066], [-1.519, -3.416, 8.11], [-4.559, -3.43, 8.143], [-6.058, -1.344, 8.827], [-3.061, -1.342, 8.83], [-4.554, -7.484, 8.896], [-1.521, -7.492, 8.918], [-4.556, -9.44, 9.371], [-1.511, -9.426, 9.406], [-3.049, -3.263, 9.424], [-6.07, -3.262, 9.424], [-4.572, -11.305, 9.708], [-1.517, -11.296, 9.738], [-3.026, -5.122, 9.988], [-0.017, -5.122, 10.032], [-3.051, 0.011, 10.201], [-0.001, -0.009, 10.221], [-4.547, -6.189, 10.296], [-1.541, -6.228, 10.368], [-1.518, -2.726, 10.538], [-3.051, -9.242, 10.635], [-6.042, -9.196, 10.643], [-4.563, -2.86, 10.714], [-1.614, -2.22, 12.106], [-4.562, -2.214, 12.242], [-5.911, -8.831, 12.239], [-3.138, -8.942, 12.242], [-3.073, -0.445, 12.617], [-0.071, -0.543, 12.623], [-4.496, -6.946, 12.641], [-1.53, -7.189, 12.73], [-6.061, -5.146, 12.805], [-2.145, -4.342, 12.933], [-4.571, -10.312, 13.461], [-1.487, -9.97, 13.654], [-4.597, -3.793, 13.946], [-1.581, -12.114, 14.791], [-3.124, -6.029, 15.008], [-0.11, -1.835, 15.082], [-3.084, -1.793, 15.102], [-0.188, -5.95, 15.082], [-1.595, -3.785, 15.119], [-1.616, -7.989, 15.088], [-4.63, -9.975, 16.868], [-4.647, -1.732, 16.923], [-4.625, -5.994, 16.869], [-3.131, -11.89, 16.773], [-3.179, -3.92, 16.923], [-3.172, -8.036, 16.888], [-0.036, -8.035, 16.889], [-0.052, -11.892, 16.762], [-0.008, -3.916, 16.945], [-1.588, -7.918, 18.811], [-1.59, -12.054, 18.674], [-1.592, -3.969, 18.822], [-0.112, -9.981, 18.788], [-0.13, -1.908, 18.79], [-0.066, -5.945, 18.838], [-3.131, -5.946, 18.833], [-3.061, -9.977, 18.782], [-3.068, -1.879, 18.766], [-4.638, -5.947, 20.931], [-4.606, -9.97, 20.652], [-4.644, -1.922, 20.661], [-3.131, -7.92, 20.745], [-3.179, -12.071, 20.558], [-3.136, -3.968, 20.738], [-0.1, -4.053, 20.844], [-0.064, -7.889, 20.778], [-0.005, -12.083, 20.545]]}, "structure_relaxed_in_r2scan": {"lattice_angstrom": [[-6.077, 0.0, 0.0], [0.0, -12.256, 0.0], [1.383, 5.185, 37.584]], "species": ["Pt", "Pt", "Pt", "Si", "Pt", "Si", "Pt", "Si", "Pt", "Pt", "Pt", "Si", "Pt", "Pt", "Pt", "Pt", "Si", "Si", "Si", "O", "O", "O", "O", "Ga", "Ga", "Ga", "Ga", "O", "O", "O", "O", "Ga", "Ga", "Ga", "Ga", "O", "O", "O", "O", "O", "O", "O", "O", "Ga", "Ga", "Ga", "Ga", "O", "O", "O", "O", "Ga", "Ga", "Ga", "Ga", "O", "O", "O", "O", "O", "O", "O", "O", "Ga", "Ga", "Ga", "Ga", "O", "O", "O", "O", "Ga", "Ga", "Ga", "Ga", "O", "O", "O", "O", "O", "O", "O", "O", "Ga", "Ga", "Ga", "Ga", "O", "O", "O", "O", "Ga", "Ga", "Ga", "Ga", "O", "O", "O", "O", "O", "O", "O", "O", "Ga", "Ga", "Ga", "Ga", "O", "O", "O", "O", "Ga", "Ga", "Ga", "Ga", "O", "O", "O", "O", "O", "O", "O", "O", "Ga", "Ga", "Ga", "Ga", "O", "O", "O", "O", "Ga", "Ga", "Ga", "Ga", "O", "O", "O", "O", "O", "O", "O", "O", "Ga", "Ga", "Ga", "Ga", "O", "O", "O", "O", "Ga", "Ga", "Ga", "Ga", "O", "O", "O", "O", "O", "O", "O", "O", "Ga", "Ga", "Ga", "Ga", "O", "O", "O", "O", "Ga", "Ga", "Ga", "Ga", "O", "O", "O", "O", "Si", "Si", "Si", "Si", "Pt", "Pt", "Pt", "Pt", "Si", "Pt", "Pt", "Pt", "Pt", "Si", "Pt", "Pt", "Pt", "Pt", "Si", "Si", "Si", "Si", "Si", "Pt", "Pt", "Pt", "Pt", "Pt", "Pt", "Si", "Si", "Si", "Pt", "Pt", "Pt", "Pt", "Pt", "Pt", "Si", "Si", "Si", "Pt", "Pt", "Pt", "Pt", "Pt", "Pt"], "cartesian_positions_angstrom": [[-1.54, -2.955, -15.097], [-1.517, -7.13, -15.078], [-4.454, -7.144, -15.107], [-2.992, -5.144, -15.105], [-4.359, -2.959, -15.05], [-2.98, -9.139, -14.665], [-4.437, -11.077, -14.635], [-2.989, -0.747, -14.782], [-1.476, -11.143, -14.379], [-1.402, -5.03, -13.284], [-4.643, -5.098, -13.3], [0.049, -3.041, -13.273], [-1.555, -8.352, -12.588], [-4.516, -8.287, -12.603], [-5.275, -1.318, -12.037], [-2.695, -2.127, -12.753], [-1.318, -12.532, -12.315], [-0.027, -6.614, -12.098], [-2.997, -6.508, -12.132], [-1.557, -11.947, -10.79], [-4.638, -12.042, -10.666], [0.004, -6.092, -10.537], [-3.017, -6.031, -10.568], [-3.022, -2.699, -10.336], [-4.573, -8.908, -10.235], [-1.548, -8.898, -10.197], [-6.016, -2.731, -10.158], [-4.513, -3.79, -9.895], [-1.476, -3.746, -9.942], [-3.064, -9.878, -9.756], [-0.022, -9.84, -9.742], [-3.117, -11.781, -9.567], [-6.074, -11.724, -9.479], [-4.546, -5.643, -9.379], [-1.505, -5.61, -9.378], [-0.028, -1.421, -8.811], [-3.035, -1.424, -8.891], [-4.548, -7.562, -8.8], [-1.529, -7.555, -8.791], [-1.529, -11.633, -8.141], [-4.566, -11.636, -8.065], [-6.072, -5.472, -8.068], [-3.026, -5.473, -8.075], [-1.533, -1.26, -7.463], [-4.567, -1.251, -7.435], [-6.076, -7.438, -7.423], [-3.033, -7.436, -7.419], [-4.565, -3.163, -7.103], [-1.525, -3.172, -7.109], [-3.032, -9.318, -7.028], [-0.002, -9.319, -7.028], [-1.519, -10.327, -6.805], [-4.554, -10.303, -6.779], [-3.045, -4.131, -6.781], [-0.006, -4.132, -6.771], [-4.556, -7.039, -6.256], [-3.039, -0.934, -6.269], [-1.515, -7.032, -6.252], [-0.015, -0.924, -6.258], [-4.556, -10.778, -5.005], [-3.04, -4.624, -5.018], [-1.52, -10.779, -5.017], [-0.0, -4.628, -5.013], [-4.557, -7.505, -4.484], [-3.038, -1.377, -4.484], [-1.519, -7.505, -4.484], [0.0, -1.377, -4.484], [-4.557, -2.371, -4.196], [-3.038, -8.498, -4.196], [-1.519, -2.371, -4.196], [0.0, -8.498, -4.196], [-4.557, -4.28, -3.866], [-3.038, -10.408, -3.866], [-1.519, -4.28, -3.866], [0.0, -10.408, -3.866], [-4.557, -6.171, -3.178], [-3.038, -0.043, -3.178], [-1.519, -6.171, -3.178], [0.0, -0.043, -3.178], [-4.557, -10.242, -2.462], [-3.038, -4.115, -2.462], [-1.519, -10.242, -2.462], [0.0, -4.115, -2.462], [-4.557, -12.133, -1.775], [-3.038, -6.005, -1.775], [-1.519, -12.133, -1.775], [0.0, -6.005, -1.775], [-4.557, -1.787, -1.445], [-3.038, -7.915, -1.445], [-1.519, -1.787, -1.445], [0.0, -7.915, -1.445], [-4.557, -8.908, -1.156], [-3.038, -2.78, -1.156], [-1.519, -8.908, -1.156], [0.0, -2.78, -1.156], [-4.557, -5.652, -0.616], [-3.038, -11.78, -0.616], [-1.519, -5.652, -0.616], [0.0, -11.78, -0.616], [-4.557, -9.376, 0.616], [-3.038, -3.248, 0.616], [-1.519, -9.376, 0.616], [0.0, -3.248, 0.616], [-4.557, -6.119, 1.156], [-3.038, -12.247, 1.156], [-1.519, -6.119, 1.156], [0.0, -12.247, 1.156], [-4.557, -0.985, 1.445], [-3.038, -7.113, 1.445], [-1.519, -0.985, 1.445], [0.0, -7.113, 1.445], [-4.557, -2.894, 1.775], [-3.038, -9.022, 1.775], [-1.519, -2.894, 1.775], [0.0, -9.022, 1.775], [-4.557, -4.785, 2.462], [-3.038, -10.913, 2.462], [-1.519, -4.785, 2.462], [0.0, -10.913, 2.462], [-4.557, -8.857, 3.178], [-3.038, -2.729, 3.178], [-1.519, -8.857, 3.178], [0.0, -2.729, 3.178], [-4.557, -10.747, 3.866], [-3.038, -4.619, 3.866], [-1.519, -10.747, 3.866], [0.0, -4.619, 3.866], [-4.557, -0.401, 4.196], [-3.038, -6.529, 4.196], [-1.519, -0.401, 4.196], [0.0, -6.529, 4.196], [-4.557, -7.522, 4.484], [-3.038, -1.394, 4.484], [-1.519, -7.522, 4.484], [0.0, -1.394, 4.484], [-4.557, -4.272, 5.028], [-3.036, -10.367, 5.009], [-1.519, -4.274, 5.023], [-0.002, -10.368, 5.01], [-4.554, -7.942, 6.276], [-3.04, -1.865, 6.261], [-1.516, -7.938, 6.276], [0.006, -1.866, 6.26], [-3.031, -10.867, 6.764], [-0.001, -10.867, 6.766], [-1.516, -4.742, 6.788], [-4.554, -4.742, 6.792], [-4.554, -11.839, 7.022], [-1.516, -11.852, 7.04], [-3.035, -5.704, 7.135], [-6.073, -5.704, 7.134], [0.003, -7.602, 7.446], [-3.032, -7.603, 7.446], [-1.516, -1.487, 7.434], [-4.555, -1.464, 7.435], [-3.028, -9.524, 8.06], [0.004, -9.521, 8.059], [-1.517, -3.415, 8.09], [-4.553, -3.427, 8.125], [-6.051, -1.337, 8.804], [-3.056, -1.338, 8.804], [-4.547, -7.48, 8.865], [-1.514, -7.49, 8.88], [-4.544, -9.442, 9.377], [-1.503, -9.419, 9.419], [-3.046, -3.266, 9.425], [-6.064, -3.259, 9.423], [-4.56, -11.309, 9.714], [-1.511, -11.292, 9.746], [-3.022, -5.125, 9.97], [-0.009, -5.125, 9.965], [-3.041, 0.002, 10.214], [0.006, -0.01, 10.237], [-4.549, -6.18, 10.286], [-1.525, -6.221, 10.359], [-1.514, -2.709, 10.504], [-3.041, -9.194, 10.62], [-6.028, -9.174, 10.618], [-4.56, -2.858, 10.696], [-1.598, -2.249, 12.084], [-4.569, -2.22, 12.238], [-5.891, -8.845, 12.226], [-3.126, -8.883, 12.236], [-3.052, -0.491, 12.617], [-0.082, -0.564, 12.634], [-4.503, -6.92, 12.634], [-1.459, -7.207, 12.704], [-6.12, -5.107, 12.895], [-2.179, -4.309, 12.956], [-4.548, -10.343, 13.361], [-1.484, -10.017, 13.612], [-4.6, -3.778, 13.95], [-1.584, -12.087, 14.876], [-3.12, -6.058, 15.035], [-0.138, -1.831, 15.113], [-3.075, -1.794, 15.128], [-0.255, -5.987, 15.114], [-1.616, -3.81, 15.145], [-1.639, -8.054, 15.1], [-4.644, -10.024, 16.956], [-4.649, -1.754, 16.947], [-4.649, -6.025, 16.88], [-3.128, -11.937, 16.856], [-3.195, -3.937, 16.942], [-3.189, -8.057, 16.919], [-0.059, -8.069, 16.932], [-0.07, -11.945, 16.861], [-0.032, -3.927, 16.958], [-1.622, -7.901, 18.854], [-1.598, -12.08, 18.759], [-1.614, -4.01, 18.863], [-0.125, -9.98, 18.882], [-0.13, -1.938, 18.842], [-0.075, -5.959, 18.863], [-3.182, -5.963, 18.873], [-3.07, -9.985, 18.851], [-3.084, -1.914, 18.816], [-4.643, -5.965, 21.097], [-4.602, -9.992, 20.735], [-4.658, -1.972, 20.717], [-3.137, -7.922, 20.826], [-3.178, -12.104, 20.628], [-3.152, -4.006, 20.782], [-0.111, -4.08, 20.871], [-0.074, -7.884, 20.825], [-0.024, -12.105, 20.634]]}}], "notes_on_the_results": {"notes": ["the search could add or remove atoms at the chemical potentials given, as if from a reservoir, and the interface energy includes what that gained; had the two crystals been their only source, with pure elements left over, the same cells would give 1.94 J/m², or less if those elements reacted in turn", "the learned potential has this contact's own cell up to 4% from r²SCAN's, so its choice of cells, and the strain energy that the interface energy rests on, are less sure", "the valence edge is the highest level on the k-mesh, without spin–orbit coupling, so the gap and the hole barrier may be a little over this method's converged values"]}, "run_times": ["structure search with the learned potential PET-MAD (226 atoms): 1,289 s on 16 vCPUs (AMD EPYC).", "r²SCAN relaxation (226 atoms): 451 s on 16 vCPUs (AMD EPYC).", "r²SCAN single point (226 atoms): 708 s on 16 vCPUs (AMD EPYC)."]}